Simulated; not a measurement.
{"material": "amorphous SiO₂/largely crystalline HfO₂ with an oxide layer of 50% Ba and 50% V", "family": "dipole layers between amorphous silica and largely crystalline hafnia", "design": {"dopant": "Ba", "codopant": "V", "share": 50}, "added_cations_1e14_per_cm2": {"Ba": 3.63, "V": 3.63}, "method": "Learned potentials made this structure. NEP89 quenched the two films, and PET-MAD relaxed them, and then, with every mass set to 25 u, melted the middle of the stack at 5000 K, held it at 3200 K for 4.5 ps, cooled it to 1400 K in 9 ps and then to 100 K, and relaxed it. r²SCAN at 500 eV (PAW, Γ point, dipole correction) then relaxed it for up to 12 steps, towards 0.12 eV/Å. Atoms tagged 0 stayed where the potentials put them, and those tagged 2 moved as one body. The undoped stacks' and crystalline oxides' values were calculated beforehand in the DFT code, with the same PAW files. A threshold shift is the vacuum step of a blank, which is the same stack with a layer of HfO₂, less this stack's.", "check_against_measurements": "This method missed its check: for six elements, differences between mean shifts were 0.32 V off, where 0.25 was allowed and predicting no change gives 0.44. That supports a large change's direction, and not its size. The other quantities are unchecked. No measured shift was compared for Ba. No measured shift was compared for V.", "limits": "There is no silicon channel, gate metal or fixed charge, and the layer was put at the interface by hand. The potentials have no explicit long-range electrostatics. PET-MAD's energies favour large dipoles more than r²SCAN's do, so it probably exaggerates differences between layers. The slab's free faces can set its gap. The melt's height is fixed by an assumed volume for each oxide, which the added thickness mostly repeats.", "note": "This is one small glass. Its step scatters from glass to glass by 0.6 to 1.2 V, depending on the layer, so only the mean of many is a prediction. A state's shares are as the DFT code divides it among the atoms, and another division would give other shares.", "zero_of_the_shifts": "The blank only adds HfO₂ to HfO₂, which should shift nothing, yet its vacuum step lies 0.26 ± 0.05 V from that of the stack with no layer, for an unknown cause. So the zero of these shifts is unsure by about that much, and those from the blank were mostly more negative than the measured ones.", "threshold_shift_of_all_cells_V": {"mean": -0.621, "standard_error": 0.083, "cells": 127, "mean_from_the_stack_with_no_layer": -0.362}, "r2SCAN": {"vacuum_step_hafnia_less_silica_eV": -2.183, "slab_gap_eV": 2.597, "highest_filled_state_shares": {"O": 0.96, "Si": 0.03, "Hf": 0.0, "Ba": 0.01, "V": 0.0}, "lowest_empty_state_shares": {"O": 0.28, "Si": 0.0, "Hf": 0.04, "Ba": 0.01, "V": 0.67}, "threshold_shift_V": 1.156, "largest_force_left_eV_per_angstrom": 0.1, "dopants": {"Ba": {"effective_coordination_number": 6.15, "oxygen_bond_angstrom": 2.76, "share_of_its_oxygens_on_Si": 0.45, "share_of_its_oxygens_on_Hf": 0.41}, "V": {"effective_coordination_number": 3.69, "oxygen_bond_angstrom": 1.7, "share_of_its_oxygens_on_Si": 0.2, "share_of_its_oxygens_on_Hf": 0.4}}, "Si_O_Si_bridges": 46, "oxygens_on_one_Si": 5, "O_O_bonds": 0}, "structure_from_the_learned_potentials": {"cell_angstrom": [10.5, 10.5, 30.0], "elements": "O Si O Si O O O O O O Si O Si O O O O Si O Si O O O Si O O Si O O O O Si Si Si O O Si O Si O O O O O O O Si Si Si O Si O Si Si O Si O O O O Si O Si Si O O O O O O Si O O Hf O O O O O O O Hf O O Hf O O Hf Hf Hf Hf O O O O O Hf O O O O O Hf O Hf Hf Hf O Hf O Hf Hf O O O Hf O Hf Hf O O O O Hf O O O O O O Hf O O Hf O O Hf O O Hf Hf O O O O O Ba O Ba V O O Ba O O O Ba V O O O O O O V V", "tags": "1000110001011011010110111001100111110001110011100010011110000100000001001121121222111222111222112121122121211221121121122122122221122211211222111111111111111111111111", "positions_angstrom": [[1.436, 2.854, 10.45], [8.499, 0.38, 6.529], [6.005, 5.307, 8.121], [9.253, 5.872, 7.064], [3.22, 1.151, 11.643], [5.352, 4.65, 12.297], [2.183, 1.842, 8.31], [8.112, 10.235, 7.972], [0.698, 2.908, 6.39], [6.275, 8.884, 9.195], [9.8, 2.844, 7.237], [9.823, 5.589, 10.722], [0.956, 1.727, 9.393], [5.594, 0.103, 7.503], [2.981, 3.633, 12.283], [8.7, 0.792, 11.826], [1.512, 9.627, 7.979], [6.492, 8.09, 10.578], [10.091, 1.973, 8.573], [9.209, 6.898, 9.956], [4.359, 4.138, 9.901], [7.318, 10.379, 5.517], [6.771, 0.818, 9.994], [3.987, 4.648, 11.403], [7.122, 9.188, 11.619], [7.854, 5.862, 6.232], [1.434, 7.113, 6.215], [0.093, 9.663, 12.641], [1.95, 7.935, 12.179], [1.994, 0.681, 5.95], [9.397, 4.352, 7.603], [0.374, 8.182, 11.996], [10.319, 0.574, 11.872], [2.102, 2.324, 11.826], [10.091, 7.078, 12.923], [5.136, 7.349, 10.988], [5.011, 2.874, 6.314], [5.503, 6.865, 6.014], [4.252, 7.87, 6.022], [7.667, 6.988, 10.44], [4.101, 9.15, 12.16], [0.503, 0.493, 10.376], [9.069, 6.907, 8.328], [4.816, 9.271, 5.306], [10.182, 8.109, 10.502], [2.904, 8.307, 9.894], [4.216, 0.234, 12.568], [2.5, 8.381, 8.37], [2.096, 2.129, 6.706], [8.59, 2.023, 6.507], [3.492, 7.789, 11.334], [5.71, 4.23, 5.733], [5.738, 3.947, 8.998], [9.747, 5.526, 12.387], [6.917, 3.809, 10.114], [7.136, 0.319, 11.531], [0.206, 4.561, 13.159], [1.685, 7.072, 7.834], [0.053, 6.23, 6.096], [9.991, 10.393, 6.223], [1.025, 9.971, 6.449], [3.239, 6.068, 11.576], [6.66, 10.376, 8.685], [6.28, 5.552, 6.52], [3.852, 8.416, 7.489], [5.303, 1.534, 5.432], [3.381, 3.003, 6.28], [5.571, 2.79, 7.859], [1.128, 8.597, 5.62], [0.825, 1.656, 12.666], [5.718, 0.02, 5.88], [2.946, 6.941, 5.529], [2.874, 7.753, 15.427], [8.171, 9.513, 19.132], [6.381, 9.263, 22.874], [7.169, 7.818, 19.312], [3.062, 5.632, 19.058], [6.379, 4.016, 22.875], [8.06, 2.507, 20.378], [8.132, 3.69, 24.686], [8.131, 8.942, 24.687], [4.629, 5.131, 23.169], [9.701, 8.145, 19.413], [4.614, 2.682, 20.856], [9.762, 1.511, 20.584], [9.88, 9.264, 22.871], [1.138, 1.248, 24.634], [8.13, 10.379, 23.161], [1.322, 4.464, 19.004], [2.726, 1.559, 20.486], [6.355, 1.489, 20.515], [9.883, 1.29, 22.68], [4.632, 1.248, 24.633], [2.877, 4.017, 22.876], [6.987, 1.259, 16.245], [8.124, 10.498, 21.033], [4.632, 10.378, 23.162], [2.844, 8.23, 19.04], [1.128, 3.688, 24.694], [2.682, 0.196, 19.033], [6.019, 5.432, 18.801], [6.38, 6.54, 22.684], [2.88, 7.794, 24.265], [8.145, 5.727, 21.071], [2.88, 2.541, 24.261], [2.615, 7.12, 17.23], [9.881, 2.544, 24.262], [4.337, 5.58, 16.6], [1.012, 9.3, 19.326], [1.126, 8.941, 24.688], [1.13, 5.129, 23.168], [9.988, 6.527, 20.568], [4.492, 0.163, 20.902], [2.883, 1.294, 22.674], [2.892, 3.037, 18.917], [2.997, 6.91, 20.648], [4.626, 3.688, 24.689], [6.355, 6.579, 20.555], [4.467, 9.565, 19.111], [9.883, 4.013, 22.875], [8.123, 1.251, 24.631], [1.249, 5.347, 20.934], [1.136, 6.501, 24.638], [1.129, 10.38, 23.16], [1.186, 7.886, 20.828], [2.885, 6.544, 22.681], [2.879, 9.269, 22.879], [9.88, 6.54, 22.684], [8.132, 6.5, 24.639], [8.305, 9.363, 17.124], [4.558, 4.022, 19.382], [6.378, 1.291, 22.675], [4.632, 8.938, 24.687], [6.381, 7.792, 24.266], [0.806, 2.718, 20.141], [9.927, 0.226, 19.036], [9.881, 7.796, 24.263], [4.642, 5.356, 21.038], [4.771, 7.948, 20.578], [6.378, 2.543, 24.259], [8.132, 5.13, 23.166], [4.63, 6.498, 24.643], [6.844, 6.594, 16.209], [5.756, 2.501, 18.621], [7.842, 9.727, 14.516], [4.584, 0.067, 17.202], [1.657, 10.19, 15.227], [4.837, 7.909, 17.596], [5.366, 8.867, 14.899], [8.3, 0.088, 15.83], [9.804, 0.722, 15.628], [4.58, 2.566, 16.192], [2.23, 5.47, 14.147], [1.397, 5.497, 17.096], [1.024, 8.473, 17.4], [7.308, 2.825, 12.631], [9.43, 6.853, 16.848], [5.459, 1.575, 17.063], [3.837, 0.3, 14.117], [5.798, 0.7, 12.4], [10.011, 5.329, 18.979], [6.368, 10.493, 19.113], [8.139, 5.29, 12.655], [1.118, 0.219, 21.057], [7.007, 4.176, 11.892], [5.616, 6.381, 17.296]]}, "structure_after_r2SCAN": {"cell_angstrom": [10.5, 10.5, 30.0], "elements": "O Si O Si O O O O O O Si O Si O O O O Si O Si O O O Si O O Si O O O O Si Si Si O O Si O Si O O O O O O O Si Si Si O Si O Si Si O Si O O O O Si O Si Si O O O O O O Si O O Hf O O O O O O O Hf O O Hf O O Hf Hf Hf Hf O O O O O Hf O O O O O Hf O Hf Hf Hf O Hf O Hf Hf O O O Hf O Hf Hf O O O O Hf O O O O O O Hf O O Hf O O Hf O O Hf Hf O O O O O Ba O Ba V O O Ba O O O Ba V O O O O O O V V", "tags": "1000110001011011010110111001100111110001110011100010011110000100000001001121121222111222111222112121122121211221121121122122122221122211211222111111111111111111111111", "positions_angstrom": [[1.345, 2.927, 10.42], [8.499, 0.38, 6.529], [6.005, 5.307, 8.121], [9.253, 5.872, 7.064], [3.2, 1.264, 11.427], [5.373, 4.684, 12.284], [2.183, 1.842, 8.31], [8.112, 10.235, 7.972], [0.698, 2.908, 6.39], [6.275, 8.898, 9.226], [9.8, 2.844, 7.237], [9.844, 5.615, 10.684], [0.957, 1.747, 9.378], [5.594, 0.103, 7.503], [2.976, 3.685, 12.257], [8.718, 0.858, 11.768], [1.512, 9.627, 7.979], [6.514, 8.136, 10.621], [10.091, 1.973, 8.573], [9.202, 6.923, 9.945], [4.358, 4.161, 9.894], [7.318, 10.379, 5.517], [6.784, 0.845, 9.97], [4.002, 4.686, 11.393], [7.163, 9.246, 11.638], [7.854, 5.862, 6.232], [1.434, 7.113, 6.215], [0.065, 9.692, 12.62], [1.918, 7.923, 12.158], [1.994, 0.681, 5.95], [9.397, 4.352, 7.603], [0.352, 8.202, 11.98], [10.323, 0.599, 11.819], [2.079, 2.41, 11.76], [10.066, 7.088, 12.902], [5.149, 7.458, 11.099], [5.011, 2.874, 6.314], [5.503, 6.865, 6.014], [4.252, 7.87, 6.022], [7.672, 7.018, 10.472], [3.977, 9.267, 12.149], [0.54, 0.497, 10.354], [9.069, 6.907, 8.328], [4.816, 9.271, 5.306], [10.162, 8.145, 10.491], [2.914, 8.318, 9.889], [4.141, 0.372, 12.42], [2.5, 8.381, 8.37], [2.096, 2.129, 6.706], [8.59, 2.023, 6.507], [3.48, 7.844, 11.341], [5.71, 4.23, 5.733], [5.738, 3.947, 8.998], [9.784, 5.524, 12.338], [6.909, 3.804, 10.128], [7.144, 0.375, 11.511], [0.29, 4.574, 13.065], [1.685, 7.072, 7.834], [0.053, 6.23, 6.096], [9.991, 10.393, 6.223], [1.025, 9.971, 6.449], [3.273, 6.114, 11.568], [6.66, 10.376, 8.685], [6.28, 5.552, 6.52], [3.852, 8.416, 7.489], [5.303, 1.534, 5.432], [3.381, 3.003, 6.28], [5.571, 2.79, 7.859], [1.128, 8.597, 5.62], [0.848, 1.669, 12.626], [5.718, 0.02, 5.88], [2.946, 6.941, 5.529], [2.704, 8.122, 15.265], [7.923, 10.048, 18.924], [6.124, 9.83, 22.685], [6.908, 8.361, 19.142], [2.796, 6.157, 18.879], [6.121, 4.584, 22.686], [7.804, 3.04, 20.176], [7.874, 4.258, 24.497], [7.874, 9.509, 24.498], [4.372, 5.698, 22.98], [9.443, 8.684, 19.22], [4.369, 3.223, 20.674], [9.505, 2.033, 20.386], [9.622, 9.832, 22.681], [0.88, 1.815, 24.444], [7.872, 10.946, 22.971], [1.059, 4.98, 18.82], [2.47, 2.082, 20.288], [6.11, 2.027, 20.318], [9.626, 1.857, 22.49], [4.374, 1.815, 24.444], [2.62, 4.585, 22.687], [6.836, 1.813, 16.12], [7.879, 11.043, 20.842], [4.374, 10.945, 22.972], [2.606, 8.767, 18.854], [0.871, 4.255, 24.504], [2.44, 0.726, 18.838], [5.806, 5.923, 18.66], [6.123, 7.108, 22.495], [2.622, 8.361, 24.076], [7.895, 6.275, 20.888], [2.622, 3.108, 24.072], [2.383, 7.583, 17.064], [9.623, 3.111, 24.072], [4.122, 5.955, 16.49], [0.761, 9.817, 19.116], [0.868, 9.508, 24.498], [0.873, 5.696, 22.979], [9.732, 7.066, 20.373], [4.233, 0.702, 20.712], [2.625, 1.862, 22.484], [2.633, 3.561, 18.744], [2.749, 7.448, 20.458], [4.368, 4.256, 24.5], [6.102, 7.116, 20.372], [4.226, 10.087, 18.93], [9.626, 4.58, 22.685], [7.866, 1.818, 24.442], [0.988, 5.885, 20.753], [0.879, 7.068, 24.448], [0.871, 10.948, 22.971], [0.934, 8.421, 20.621], [2.627, 7.111, 22.492], [2.621, 9.836, 22.69], [9.622, 7.107, 22.494], [7.874, 7.067, 24.45], [8.041, 9.862, 16.922], [4.297, 4.541, 19.197], [6.121, 1.858, 22.486], [4.374, 9.505, 24.498], [6.124, 8.359, 24.076], [0.538, 3.246, 19.95], [9.678, 0.755, 18.833], [9.623, 8.364, 24.074], [4.379, 5.899, 20.855], [4.52, 8.484, 20.397], [6.121, 3.11, 24.07], [7.875, 5.697, 22.977], [4.373, 7.065, 24.454], [6.619, 7.032, 16.05], [5.474, 3.015, 18.409], [7.678, 10.296, 14.317], [4.387, 0.552, 17.016], [1.518, 10.574, 15.013], [4.6, 8.337, 17.428], [5.282, 9.216, 14.761], [8.123, 0.623, 15.658], [9.661, 1.182, 15.515], [4.389, 3.024, 15.924], [2.244, 5.621, 14.13], [1.174, 5.948, 16.904], [0.793, 8.935, 17.208], [7.248, 2.789, 12.639], [9.222, 7.326, 16.638], [5.253, 2.066, 16.856], [3.723, 0.595, 13.944], [5.749, 0.734, 12.304], [9.768, 5.888, 18.786], [6.125, 11.027, 18.93], [8.187, 5.234, 12.622], [0.86, 0.758, 20.863], [7.01, 4.153, 11.893], [5.391, 6.815, 17.142]]}, "run_times": ["melt and quench of 2 cells with the learned potential PET-MAD, 64 runs (166 atoms): 2,913 to 5,235 s each on 4 vCPUs (AMD EPYC, Intel Xeon).", "r²SCAN relaxation, 128 runs (166 atoms): 122 to 1,188 s each on 16 vCPUs (AMD EPYC, Intel Xeon).", "HSE06 single point, 4 runs (166 atoms): 581 to 1,053 s each on 16 vCPUs (AMD EPYC)."]}